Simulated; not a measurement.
{"formula": "Na2CdGe2S6", "space_group": "Cc", "property": "relaxed structure and ground state", "method": {"name": "revPBE", "program": "dft", "in_general": "The crystal is relaxed with density functional theory in a plane-wave PAW code, using revPBE, a GGA functional, with spin. DFT starts from a learned potential's guess (PET-MAD or PET-OMat) where that lies near the starting structure, and from the starting structure too where the guess goes far. A few collinear magnetic orders are tried wherever a moment survives, and the relaxation keeps the starting symmetry unless such an order lowers it. All this is at 0 K, for perfectly ordered crystals, without zero-point energy, spin–orbit coupling, a Hubbard U or long-range dispersion forces."}, "values": {"volume_Å3_per_atom": 28.62, "density_g_per_cm3": 2.62, "formation_energy_eV_per_atom": -0.667, "band_gap_eV": 2.3, "least_direct_gap_eV": 2.3, "magnetic_order": "none"}, "structure": {"cell": {"a": 8.166, "b": 12.89, "c": 12.177, "beta": 100.71}, "sites": [["Na", "4a", 0, 0.1003, 0], ["Na", "4a", -0.0022, 0.289, 0.6717], ["Cd", "4a", 0.0278, 0.2321, 0.3191], ["Ge", "4a", -0.1002, 0.6402, 0.5448], ["Ge", "4a", 0.2443, 0.0235, 0.7943], ["S", "4a", -0.0082, 0.0338, 0.3003], ["S", "4a", -0.0335, 0.427, 0.885], ["S", "4a", 0.1346, 0.3014, 0.1467], ["S", "4a", 0.2448, 0.1887, 0.8435], ["S", "4a", 0.2176, 0.2704, 0.5104], ["S", "4a", 0.3029, -0.0069, 0.6186]], "relaxed_in": "revPBE", "starting_structure": "a measured one from the Crystallography Open Database", "before_relaxation": {"space_group": "Cc", "cell": {"a": 7.312, "b": 12.672, "c": 11.528, "beta": 98.87}, "sites": [["Na", "4a", 0, 0.0115, 0], ["Na", "4a", 0.1003, 0.3, 0.6318], ["Cd", "4a", 0.1667, 0.2487, 0.2923], ["Ge", "4a", 0.0409, 0.6372, 0.5148], ["Ge", "4a", 0.3569, 0.0246, 0.7662], ["S", "4a", 0.0958, 0.0547, 0.2756], ["S", "4a", 0.1126, 0.4341, 0.8487], ["S", "4a", 0.3017, 0.3436, 0.1314], ["S", "4a", 0.3496, 0.1869, 0.8219], ["S", "4a", 0.3713, 0.2794, 0.4874], ["S", "4a", 0.3872, 0.0006, 0.5772]]}}, "measured": ["The calculation began from the structure of COD 7041835 (Li et al., Dalton Transactions, 2017, doi:10.1039/c7dt00087a)."], "notes_on_the_results": {"notes": ["Relaxed Na₂CdGe₂S₆: space group Cc, 22 atoms in the primitive cell, 28.62 Å³ per atom, 2.62 g/cm³", "Neighbours: Na1 and Na2 have 5 S at 2.87 to 3.22 Å [more S from 3.77 Å]. Cd has 4 S (2 at 2.58 and 2 at 2.59 Å) [CdS₄ tetrahedron, angles 103 to 115°]. Ge1 and Ge2 have 4 S at 2.20 to 2.31 Å [GeS₄ tetrahedron, angles 94 to 117°]. S1 has 1 Ge at 2.20 Å, 1 Cd at 2.58 Å (Ge–S–Cd 104°) and 1 Na at 2.97 Å. S2 has 2 Ge at 2.29 and 2.31 Å (109° apart) and 1 Na at 3.20 Å. S3, S4 and S5 have 1 Ge at 2.21 to 2.23 Å, 1 Cd at 2.58 to 2.59 Å and 2 Na at 2.87 to 3.22 Å. S6 has 2 Ge at 2.30 and 2.31 Å (112° apart) and 2 Na at 2.89 and 3.08 Å. The shortest Na–Ge distance is 3.51 Å, Cd–Ge 3.70 Å and Ge–Ge 3.73 Å.", "DFT ends in this structure from a learned potential's guess, which lay near the starting structure.", "Formation energy: −0.667 eV per atom, from bcc Na (space group Im-3m), hcp Cd (space group P6_3/mmc), Ge (space group Fd-3m) and orthorhombic S₈ (space group Fddd).", "Magnetism: no moments survive from a start with parallel spins.", "Band gap (revPBE): 2.30 eV, direct, at Γ."]}, "run_times": {"this_calculation": ["The learned potential PET-MAD, first guess at the structure, which DFT may not use (22 atoms): 12 s on 4 vCPUs (AMD EPYC).", "revPBE single point, 2 runs (22 atoms): 22 s (24 k-points, spin-polarised) and 25 s (63 k-points) on 4 vCPUs (AMD EPYC).", "revPBE relaxation, 2 runs (22 atoms): 8 s (18 k-points, 2 steps) and 40 s (24 k-points, 17 steps) on 16 vCPUs.", "revPBE single point with band energies (22 atoms, 18 k-points, bands at 52 k-points): 15 s on 16 vCPUs (AMD EPYC).", "revPBE single point with band energies, 2 runs (22 atoms, 18 k-points): 13 s (bands at 5 k-points) and 14 s (bands at 8 k-points) on 4 vCPUs (AMD EPYC).", "Together these used 23 vCPU-minutes."]}}